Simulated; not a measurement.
{"formula": "MgNbNi2", "space_group": "Fm-3m", "property": "orbital make-up of the electronic states", "method": {"name": "r²SCAN, with Löwdin's projections of the states", "program": "our DFT code", "known_error": "In our tests on 61 crystals, our DFT code and VASP agreed within 0.05 eV on a centre and 1 point on a share nine times in ten, but another choice of orbitals often changes a share by 10 to 60% of itself, and typically moves a centre by 0.1 eV, or by 0.3 for an early metal's d and 0.7 for a metal's p."}, "notes": ["Our DFT code projects the states on free atoms' orbitals, made orthogonal by Löwdin's method, and our own script averages over energy, so counts and shares are approximate.", "A shell's centre is the mean energy of the middle 80% of its filled states, over all its element's atoms, and its marks are the means around their 10% and 90% points. Its count includes its share of the bonds, so a formally empty shell has one too.", "Energies are from the Fermi level, and states are counted down to −12 eV, or −17 for Nb 4d. A shell may have gaps between its marks, so its centre is a mean and needn't be a level. Weight in a distant band can pull a mark far out, and the centre too.", "Densities of states are of both spins, and are converged to about 5%, except beside narrow peaks and in dips. Those at the Fermi level are averaged over about 0.1 eV, so beside a steep edge they take in its tail.", "The rest of the states lies in shells that aren't named, such as most elements' outer s, or in no orbital, as between the atoms. Most metals' empty p shells aren't projected on, so their neighbours' counts and shares take in part of that weight."], "caution": "The crystal's structure or ground state is in some doubt; see the notes after the results.", "values": {"filled_shells": {"Nb 4d": {"electrons_per_atom": 4.6, "centre_eV": -2.7, "lower_mark_eV": -4.5, "upper_mark_eV": -0.4}, "Ni 3d": {"electrons_per_atom": 8.9, "centre_eV": -2.19, "lower_mark_eV": -3.3, "upper_mark_eV": -0.9}}, "states_at_the_fermi_level_per_eV_per_atom": 0.94, "mean_states_per_eV_per_atom_in_ranges_from_the_fermi_level": {"−1.5 to 0 eV": 0.77, "−0.3 to 0 eV": 0.96, "0 to 0.3 eV": 0.79, "0 to 1.5 eV": 0.79}, "shares_at_the_fermi_level_percent": {"Ni 3d": 47, "Nb 4d": 41, "the rest": 12}, "states_at_the_fermi_level_per_eV_per_atom_of_its_element": {"Nb 4d": 1.53, "Ni 3d": 0.89}}, "structure": {"cell": {"a": 6.055}, "sites": [["Mg", "4a", 0, 0, 0], ["Nb", "4b", 0.5, 0.5, 0.5], ["Ni", "8c", 0.25, 0.25, 0.25]], "relaxed_in": "r²SCAN", "starting_structure": "a calculated one from the Alexandria database"}, "ground_state": {"method": "r²SCAN", "program": "our DFT code", "energy_above_hull_meV_per_atom": 84, "magnetic_order": "ferromagnetic", "kind_of_order_is_decided_in_this_method": false}, "notes_on_the_results": {"notes": ["Within 1.5 eV of the Fermi level the density of states, per eV and atom and averaged over about 0.1 eV, is highest (1.63) at the lower end of that range. Within 1.5 eV of the Fermi level it is lowest (0.31) at −1.00 eV.", "The remaining notes are on the crystal's structure and ground state.", "The magnetic order is undecided, since the lowest states are too close to rank with confidence. DFT often gives a metal weak moments that the real one lacks, so this one's may not be real."]}, "run_times": {"this_property": ["Our DFT code, r²SCAN single point with density of states, 3 runs (4 atoms, 19×19×19 k-mesh for the density of states, spin-polarised): from 71 s to 3.5 min (both of those: 10×10×10 k-mesh) on 4 vCPUs (Intel Xeon), summing to 6.8 min."]}}